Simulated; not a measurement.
{"formula": "VTc2O9", "space_group": "Cmc2_1", "property": "band gap", "method": {"name": "HSE06, without phonons or spin–orbit coupling", "program": "dft", "known_error": "In our tests on seven magnetic oxides of Ti or V, HSE06's gap was 0.9 to 2.2 eV wider than the measured one."}, "notes": ["Whether the gap is direct is judged in the zone of the magnetic cell, which is twice as large as the crystal's primitive cell and folds its bands.", "HSE06 can hold up moments and open a false gap in a compound that is really a metal, as many with one d electron or a mixed valence are.", "The remaining notes are on the crystal's structure and ground state.", "r²SCAN+rVV10 can choose the wrong magnetic order, or give one to a crystal that really has none."], "values": {"band_gap_eV": 2.16, "gap_type": "direct", "least_direct_gap_eV": 2.16, "sizes_of_the_largest_moments_within_atomic_spheres_μB": {"V": 0.63, "O": 0.12}}, "structure": {"cell": {"a": 5.58, "b": 14.423, "c": 8.75}, "sites": [["V", "4a", 0, 0.1169, 0], ["Tc", "4a", 0, 0.2242, 0.4192], ["Tc", "4a", 0, 0.4745, 0.0934], ["O", "4a", 0, 0.0659, 0.8423], ["O", "4a", 0, 0.1295, 0.5309], ["O", "4a", 0, 0.1926, 0.2317], ["O", "4a", 0, 0.3997, 0.242], ["O", "4a", 0, 0.4161, 0.9265], ["O", "8b", 0.2447, 0.212, 0.9634], ["O", "8b", 0.2517, 0.4536, 0.6052]], "relaxed_in": "r²SCAN+rVV10", "starting_structure": "a guess, made by putting other elements into another crystal's structure, and relaxing or resizing it with learned potentials"}, "ground_state": {"method": "r²SCAN+rVV10", "program": "dft", "energy_above_hull_meV_per_atom": 8, "band_gap_eV": 0.9, "magnetic_order": "antiferromagnetic"}, "run_times": {"this_property": ["HSE06 single point with band energies (48 atoms, 12 k-points, bands at 7 k-points, spin-polarised): 4.6 min on 32 vCPUs (Intel Xeon)."]}}